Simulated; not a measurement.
{"property": "adsorption energy", "adsorbate": "C4F6", "adsorbate_name": "hexafluorobutadiene", "adsorbate_formula": "C4F6", "surface": "bare amorphous InGaZnO₄", "series": ["Adsorption of the fluorocarbons on bare amorphous InGaZnO₄, changing the carbon frame"], "definition": "The energy of the slab with one adsorbate, less those of the relaxed clean slab and the free adsorbate, so that a negative one means binding. It has no zero-point, thermal or spin–orbit term.", "method": "Plane-wave PAW DFT, with a dipole correction and Gaussian smearing of 0.01 eV, extrapolated to none. r²SCAN+rVV10 relaxed the slabs at a cutoff of 570 eV with the Γ point. rev-vdW-DF2, RPBE-D3, HSE06-D3 and ωB97M-V are self-consistent single points on those structures, at 510 eV (570 for ωB97M-V). D3 is the dftd3 library's, with zero damping for RPBE and Becke–Johnson damping for HSE06. The free adsorbate is in a box, at Γ, relaxed from a conformer that the learned potential OrbMol chose. The DFT code's cutoffs are the middle of a smooth edge, and its single points have its search for lower electronic states. The slab's runs have no spin, and that with the adsorbate was tested for a magnetic state.", "slab": "The slab was cut from a glass that the learned potential PET-MAD-S 1.6 quenched from the melt, and that r²SCAN+rVV10 relaxed to zero stress. Its lower part is held, and carries three split water molecules. That potential placed the water, and annealed the slab, and r²SCAN+rVV10 then chose among several forms. Its cell has 51 O, 12 Zn, 12 In, 12 Ga and 6 H, and one adsorbate on one side, which is 0.86 per nm².", "search": "The learned potential PET-MAD with D3 and another learned potential proposed poses from 240 starts and 64 further moves. DFT took a few steps in 10 trials, and went on to relax 3. The search was for the whole molecule, and didn't look for its reactions, whose products may lie much lower. Starts were put in contact, so a barrier may lie between the gas and a structure here.", "known_errors": "Against 25 measured energies of small molecules on bare MgO, TiO₂ and ZnO, r²SCAN+rVV10 passed our check. It missed them by 0.12 eV on average (20% of their mean), always binding too strongly, and changes between like cases by 0.08 eV (23%). The other methods' errors in the energies were 9% in rev-vdW-DF2, 17% in RPBE-D3, 24% in HSE06-D3 and 19% in ωB97M-V. None of those adsorbates had F, so this case counts as unchecked. In 76 adsorptions of molecules on silicon and, less often, its oxide and nitride, mostly weak ones, the mean differences from our values corrected to CCSD(T) were 8% (0.05 eV) for r²SCAN+rVV10, 10% for rev-vdW-DF2, 12% for ωB97M-V, 15% for RPBE-D3 and 17% for HSE06-D3. In 70 random cases, two searches that were at least as thorough as this one differed by over 0.05 eV in five (by up to 1.2 eV, or about 50%), and in a sixth only one of them found a minimum with the molecule whole. So a lower structure is missed in a few per cent or more. In 25 cases, 1.3 to 2 times the area moved the energy by 0.02 eV on average (1%), and 0.19 at most. In 27 cases on nine crystalline faces, a slab half as thick again moved it by 0.01 eV on average (1%) and 0.08 at most, but on rutile TiO₂(110) the thickness moved it by up to 0.3 eV (12%). ", "notes": ["This is one patch of 1.2 nm² of one glass, whose sites differ from each other and from other patches'."], "adsorption_energy_eV": {"r²SCAN+rVV10": -3.27, "rev-vdW-DF2": -2.63, "RPBE-D3": -2.12, "HSE06-D3": -3.04, "ωB97M-V": -3.38}, "agreement": "The 5 functionals agree on the sign. They span 1.26 eV, or 39% of r²SCAN+rVV10's value.", "in_r²SCAN+rVV10": {"geometry": {"about": "A bond here is a distance within 0.4 Å of the sum of two covalent radii, or 0.3 Å with H.", "binding": "2 of its C are each bonded to 1 O of the surface; 1 of its C is bonded to 1 Zn of the surface; 1 of its C is bonded to 1 Ga of the surface. Within the slab 1 Zn–O and 1 Ga–O bonds opened.", "bonds_to_the_surface": {"adsorbate C (which had bonds to 1 C and 2 F) to surface O (which had bonds to 2 Ga)": {"ang": [1.32], "bond_index_ICOBI": [1.15]}, "adsorbate C (which had bonds to 1 C and 2 F) to surface O (which had bonds to 3 Zn)": {"ang": [1.36], "bond_index_ICOBI": [1.03]}, "adsorbate C (which had bonds to 2 C and 1 F) to surface Zn (which had bonds to 3 O)": {"ang": [1.99], "bond_index_ICOBI": [0.46]}, "adsorbate C (which had bonds to 2 C and 1 F) to surface Ga (which had bonds to 4 O)": {"ang": [2.01], "bond_index_ICOBI": [0.71]}}, "height_of_its_lowest_F_over_the_outermost_O_ang": -1.58, "its_most_changed_bonds_free_and_adsorbed_ang": {"C–C": [[1.333, 1.542], [1.333, 1.516], [1.437, 1.508]], "C–F": [[1.312, 1.445], [1.349, 1.479], [1.312, 1.392], [1.349, 1.39]]}, "largest_move_in_the_slab_but_for_H_ang": {"O": 1.36}, "shortest_distance_to_its_periodic_images_ang": 7.08}, "parts_of_the_energy_eV": {"straining_the_slab": 6.08, "straining_the_adsorbate": 7.37, "joining_the_two_in_those_shapes": -16.72}, "rVV10's_term_within_the_whole_eV": -0.58, "bader_charges_e": {"net_on_the_adsorbate's_atoms": 0.1, "at_its_closest_bonds_before_and_after": {"surface O (which had bonds to 2 Ga)": [-1.22, -1.25], "adsorbate C (which had bonds to 1 C and 2 F)": [1.26, 1.8], "surface O (which had bonds to 3 Zn)": [-1.22, -1.23], "surface Zn (which had bonds to 3 O)": [1.33, 1.14]}}, "dipole_of_the_free_adsorbate_debye": 1.0, "shift_of_the_vacuum_level_on_adsorption_eV": 0.49, "other_relaxed_structures": [{"binding": "It is split into F (bonded to the surface's Zn) and C4F5 (bonded to the surface's Ga and O). Within the adsorbate 1 C–F bond opened. Within the slab 1 Ga–O bond opened.", "energy_from_the_same_zero_eV": -2.83}], "structure": {"about": "In Å, from the slab's nearest atom, with z along the outward normal.", "cell_ang": [[10.829, 0.0, 0.0], [0.318, 10.751, 0.0], [0.0, 0.0, 32.0]], "adsorbate": ["F -2.10 -0.29 0.52", "C -1.25 0.27 -0.35", "F -1.54 -0.36 -1.62", "C -1.58 1.76 -0.55", "F -1.41 2.37 0.69", "C -2.93 2.06 -1.15", "F -2.92 3.52 -1.33", "C -4.21 1.81 -0.38", "F -4.13 2.03 0.94", "F -4.54 0.47 -0.52"], "nearest_atoms_of_the_slab": ["O 0.00 0.00 0.00", "O -5.23 2.54 -0.91", "Zn -2.93 1.37 -3.02", "Ga -0.36 2.44 -2.00", "Zn -4.93 3.85 -2.33", "Zn -6.86 1.64 -1.31", "Ga 1.30 -0.10 -1.28", "O -1.20 2.00 -3.60", "O -2.74 -2.03 -3.86", "O 1.03 1.23 -2.49", "O -4.37 3.70 -4.16", "O -7.72 0.15 -0.74", "Ga -2.33 -3.31 -2.59", "O 0.21 -0.93 -4.26", "O -2.38 5.84 -3.58", "Ga -7.13 -1.56 -1.23", "O -5.83 -1.86 -2.59", "O -3.10 -3.27 -1.00", "O -5.30 5.69 -2.37", "Ga 0.16 0.93 -4.30", "O 0.37 4.09 -2.26", "O -0.50 -3.72 -2.57", "O 1.87 -1.79 -1.73", "O -3.80 0.65 -4.53", "O -6.54 -2.73 -0.04"]}}, "orbital_levels_from_the_vacuum_eV": {"about": "A thin slab's edges differ from a thick crystal's, and may be those of either face. An empty level within 1.2 eV of the vacuum is left out.", "r²SCAN+rVV10": {"clean_slab_over_the_whole_zone": {"highest_filled": -7.22, "lowest_empty": -5.28}, "free_adsorbate": {"highest_filled": -6.39, "lowest_empty": -1.8}, "with_the_adsorbate_on_the_mesh": {"highest_filled": -7.6, "lowest_empty": -5.7, "shares_of_those_on_the_adsorbate": [0.01, 0.02]}}, "HSE06": {"clean_slab_over_the_whole_zone": {"highest_filled": -8.01, "lowest_empty": -4.99}, "free_adsorbate": {"highest_filled": -7.12, "lowest_empty": -1.49}, "with_the_adsorbate_on_the_mesh": {"highest_filled": -8.4, "lowest_empty": -5.46, "shares_of_those_on_the_adsorbate": [0.03, 0.01]}}}, "runs_below": "They are those on the slab with its adsorbate, and any that ran out of memory. The references' had like inputs, and are left out with their warnings. The first steps were stopped after six on purpose, which the DFT code can call a failure.", "run_times": ["relaxations with a learned potential, and not DFT (103 atoms): 33 s on one shared H100.", "search for poses with the learned potential PET-MAD-S 1.6.0 and D3 (103 atoms): 1,639 s on 16 vCPUs (AMD EPYC).", "r²SCAN+rVV10 first steps from several poses in the DFT code, 3 runs (103 atoms): 248 to 686 s each on 8 vCPUs (AMD EPYC, Intel Xeon).", "r²SCAN+rVV10 relaxation, 2 runs (103 atoms): 154 to 189 s each on 8 vCPUs (AMD EPYC).", "r²SCAN+rVV10 single point, 2 runs (103 atoms): 171 to 472 s each on 8 vCPUs (AMD EPYC, Intel Xeon).", "rev-vdW-DF2 and RPBE single points (103 atoms): 43 s on 8 vCPUs (AMD EPYC).", "HSE06 single point (103 atoms): 411 s on 8 vCPUs (Intel Xeon).", "run in the DFT code that needed more memory: 356 s on 8 vCPUs (AMD EPYC).", "ωB97M-V single point (103 atoms): 439 s on 16 vCPUs (AMD EPYC)."]}